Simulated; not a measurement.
{"step": "C2H5* → CH3* + CH2*", "face": "Ir(100)", "about": "Part of a network of reactions for the thermal atomic layer deposition of Ir on itself. The slab was cut from the crystal at rev-vdW-DF2's lattice (a = 3.859 Å), and is 7.7 Å thick, with its lowest 60% of atoms held. In rev-vdW-DF2 its surface energy is 22% above that of the lowest face that was tried, (111). In rev-vdW-DF2's tests of this slab with Cl, CO and an adatom, a finer k-mesh than the energies' moved an energy of adsorption by up to 0.009 eV (0.5%), a wider cell (where the site was the same) by 0.02 eV (0.9%), and more held layers by 0.06 eV (3.3%), where the percentages are of those energies' mean size. This face is as it was cut. A real clean Ir(100) takes on a denser, nearly hexagonal top layer, which many adsorbates undo, and which wasn't calculated.", "method": "Plane-wave PAW DFT in our DFT code. rev-vdW-DF2 made the structures and vibrations, from starts that learned potentials proposed, and r²SCAN+rVV10, optB88-vdW and RPBE are single points on those structures. optB88-vdW is close kin to rev-vdW-DF2, so their agreement shows little, and RPBE has no dispersion, so it binds large fragments too weakly. A star marks what is adsorbed. Each fragment is alone in its cell on a clean face, where a film that grows is crowded and rough. Energies are electronic, with no zero-point energy unless they say so. The slab is Ir80, with its lowest 48 atoms held, in a cell of 1.19 nm² by 25 Å, with a dipole correction. Its k-mesh is 2×2 shifted for structures and 3×3 shifted for energies, which are extrapolated from a Gaussian smearing of 0.2 eV. Each energy had a search for lower electronic states. rev-vdW-DF2's also tested for a magnet, and the other methods have spin only where it found one. Reactants and products are each at their lowest found, and apart, from runs that aren't among those timed here.", "search": "The learned potential PET-MAD began 36 scans and 80 guesses with the bonds half made, and refined the lowest.", "known_errors": ["Against 9 binding energies of H, O and small molecules on Ru, Rh and Ir, derived from measurements, the mean absolute error was 0.33 eV (29% of the mean size) in rev-vdW-DF2, 0.49 (43%) in r²SCAN+rVV10, 0.33 (29%) in optB88-vdW and 0.29 (25%) in RPBE. In rev-vdW-DF2, all of them were too strong. RPBE's error is mostly that of NH₃ and two alkanes, which it binds too weakly or not at all. In rev-vdW-DF2, 7 differences between them of over 0.2 eV (0.61 on average) were 25% off, and 100% had the right sign. So rev-vdW-DF2 missed our pass mark (0.2 eV and 25%, with differences under 50% off and 85% right in sign). Trends between faces are barely tested. No measured case had a halogen, a precursor or a large ligand, or was on Mo or a compound.", "A random 162 steps were searched again on PET-MAD alone, about three times as hard and from another seed. In rev-vdW-DF2 its top was over 0.1 eV lower (about 14% of a typical barrier) in 24, and that much higher in 11. Only 10 of the lower ones were converged saddles that lead to the products, and those were at most 0.5 eV lower.", "As a test of the program alone, VASP made r²SCAN+rVV10 single points on the same structures for 1099 steps of smaller fragments without spin. Its barriers differed from our DFT code's by a mean 0.004 eV (0.6% of their mean size), and by at most 0.03."], "outcome": "Its barrier is unknown, which doesn't show that the step is slow. The search with the potential found no path from these reactants to these products.", "reaction_energy_eV": {"rev-vdW-DF2": -0.2, "r²SCAN+rVV10": -0.34, "optB88-vdW": -0.11, "RPBE": -0.01, "range": "0.33 eV, 200% of their mean size (0.23 eV without RPBE)", "signs": "too near zero to tell"}, "run_times": ["a search for a fragment's poses with the learned potential PET-MAD (87 atoms): 182 s on 16 vCPUs (AMD EPYC).", "a search for a step's saddles with the learned potential PET-MAD (87 atoms): 3,413 s on 16 vCPUs (AMD EPYC)."]}